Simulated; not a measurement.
{"material": "amorphous Hf₀.₇Ta₀.₃O₂.₁₅ on SiGe₃", "family": "amorphous insulators on silicon, germanium and other cubic channels", "design": {"channel": "SiGe3", "host": "Hf", "guest": "Ta", "share": 0.3, "nitrogen": 0}, "what": "one periodic stack of amorphous Hf₀.₇Ta₀.₃O₂.₁₅ and SiGe₃(001), with two interfaces", "formula": "Hf28Ta12Ge64O102Si24", "method": "A stack is periodic, with two abrupt interfaces on SiGe₃(001), and has no native oxide, interlayer, hydrogen or fixed charge. The insulator has just enough extra anions to take the electrons of the faces' cut bonds. The channel is an unstrained, ordered cell of eight atoms, and not a random alloy. The insulator was melted and quenched between the faces by the learned potential PET-MAD, with every mass set to 25 u, under restraints that keep the channel whole, its back bonds free of anions, the anions apart and the film unpolarised. Then r²SCAN relaxed it for up to about eight steps at one k-point, with the channel's inner planes held, and lined up the two sides by the potentials at their atoms. The insulator's edges are medians over 6 cells of the glass alone, which PET-MAD quenched and r²SCAN relaxed. They are from PBE0 with 1/ε∞ of exact exchange, in one snapshot of PET-MAD's zero-point and 300 K vibrations. The channel's edges are HSE06's at r²SCAN's lattice, with the valence edge raised as spin–orbit coupling raises r²SCAN's. The code is our DFT code, but for the channel's lattice and spin–orbit shift and the glass's ε∞, which are VASP's.", "check_against_measurements": {"summary": "This method failed its check, against internal photoemission from one group on 12 channels and photoemission from seven groups on silicon. Between channels, a change in the insulator's conduction edge over the channel's valence edge was 0.68 eV off (root mean square), where 0.5 was allowed and predicting no change gives 0.70. A change of insulator was 0.69 eV off for electrons, against 0.64, and 0.87 for holes, against 0.92. Without silica, both were about twice as far off as predicting no change. Against internal photoemission, the conduction edges of insulators other than silica lay 0.5 eV too low on silicon, on average, and 0.5 eV too high on germanium. Barriers for holes were 0.7 eV too high on average, and Al₂O₃'s and HfO₂'s on silicon 0.9 to 2.3 eV too high. Nine of the alloy channels weren't compared, SiGe among them. The channel's gap, which the barrier for electrons subtracts, is unchecked, as are the density, the permittivity and the bonds.", "properties": {}}, "caveats": ["The potential feels no long-range field, and it sets where the ions near the interface end up, and so the interface's dipole. Melting eight pairs again in r²SCAN moved their mean barriers by up to 0.7 eV, and the standard errors leave that out.", "A stack has a gap if r²SCAN gives it over 0.3 eV at its one k-point. The others are averaged in, and the mean is unsound if they are the majority.", "By our own rule, a cell is partly crystallised if its cations' strongest Bragg peak is over half a perfect crystal's. Glassy ones have 0.15 to 0.4 of it, and some lie between.", "The hybrid's gaps of these glasses can miss those of real films by about 2 eV either way. Silica's is 9.9 eV against a measured 8.9 (Afanas'ev and Stesmans, 2000)."], "this_stack": {"electron_barrier_ev": 1.339, "hole_barrier_ev": 3.606, "r2scan_gap_at_one_k_point_ev": 1.118}, "mean_of_all_stacks": {"electron_barrier_ev": 1.61, "hole_barrier_ev": 3.33, "percent_with_a_gap": 90.0}, "partly_crystallised": false, "strongest_bragg_peak_of_the_cations": 0.213, "mean_atom_of_the_channel_faces": {"bonds_to_insulator_anions": 2.062, "bonds_to_insulator_cations": 0.0, "bonds_along_the_face": 0.0, "share_with_under_four_bonds": 0.0}, "largest_force_left_ev_angstrom": 0.199, "quench_ps": 13.8, "structure_from_learned_potential": {"lattice_angstrom": [[11.229, 0.0, 0.0], [0.0, 11.229, 0.0], [0.0, 0.0, 32.932]], "sites_fractional": [["Ge", 0.0084, 0.0065, 0.4131], ["Ge", 0.2016, 0.2199, 0.4289], ["Ge", 0.01, 0.5152, 0.4167], ["Ge", 0.2179, 0.7198, 0.4325], ["Ge", 0.5298, 0.0178, 0.4337], ["Ge", 0.7418, 0.2374, 0.4235], ["Ge", 0.5287, 0.5397, 0.4316], ["Ge", 0.8014, 0.8056, 0.4277], ["Ge", 0.3688, 0.117, 0.391], ["Ge", 0.3717, 0.6283, 0.3877], ["Ge", 0.8719, 0.1292, 0.3769], ["Ge", 0.8684, 0.6398, 0.3824], ["Si", 0.1291, 0.3737, 0.3808], ["Si", 0.1367, 0.867, 0.3822], ["Si", 0.6238, 0.3831, 0.3873], ["Si", 0.6355, 0.8827, 0.3866], ["Si", 0.2543, 0.9977, 0.3428], ["Si", 0.2555, 0.4995, 0.3422], ["Si", 0.746, 0.9991, 0.34], ["Si", 0.7465, 0.5021, 0.3431], ["Ge", 0.0025, 0.2557, 0.3389], ["Ge", 0.0042, 0.7525, 0.3401], ["Ge", 0.4969, 0.2511, 0.3459], ["Ge", 0.5038, 0.7547, 0.3446], ["Ge", 0.1264, 0.1236, 0.2984], ["Ge", 0.3736, 0.3764, 0.2984], ["Ge", 0.1264, 0.6236, 0.2984], ["Ge", 0.3736, 0.8764, 0.2984], ["Ge", 0.6264, 0.1236, 0.2984], ["Ge", 0.8736, 0.3764, 0.2984], ["Ge", 0.6264, 0.6236, 0.2984], ["Ge", 0.8736, 0.8764, 0.2984], ["Ge", 0.0014, 0.9986, 0.2548], ["Ge", 0.2486, 0.2514, 0.2548], ["Ge", 0.0014, 0.4986, 0.2548], ["Ge", 0.2486, 0.7514, 0.2548], ["Ge", 0.5014, 0.9986, 0.2548], ["Ge", 0.7486, 0.2514, 0.2548], ["Ge", 0.5014, 0.4986, 0.2548], ["Ge", 0.7486, 0.7514, 0.2548], ["Ge", 0.3736, 0.1236, 0.2122], ["Ge", 0.3736, 0.6236, 0.2122], ["Ge", 0.8736, 0.1236, 0.2122], ["Ge", 0.8736, 0.6236, 0.2122], ["Si", 0.1264, 0.3764, 0.2122], ["Si", 0.1264, 0.8764, 0.2122], ["Si", 0.6264, 0.3764, 0.2122], ["Si", 0.6264, 0.8764, 0.2122], ["Si", 0.2486, 0.9986, 0.1705], ["Si", 0.2486, 0.4986, 0.1705], ["Si", 0.7486, 0.9986, 0.1705], ["Si", 0.7486, 0.4986, 0.1705], ["Ge", 0.0014, 0.2514, 0.1705], ["Ge", 0.0014, 0.7514, 0.1705], ["Ge", 0.5014, 0.2514, 0.1705], ["Ge", 0.5014, 0.7514, 0.1705], ["Ge", 0.1264, 0.1236, 0.1279], ["Ge", 0.3736, 0.3764, 0.1279], ["Ge", 0.1264, 0.6236, 0.1279], ["Ge", 0.3736, 0.8764, 0.1279], ["Ge", 0.6264, 0.1236, 0.1279], ["Ge", 0.8736, 0.3764, 0.1279], ["Ge", 0.6264, 0.6236, 0.1279], ["Ge", 0.8736, 0.8764, 0.1279], ["Ge", 0.9994, 0.9994, 0.0844], ["Ge", 0.2491, 0.25, 0.0851], ["Ge", 0.0002, 0.5009, 0.0824], ["Ge", 0.2512, 0.7457, 0.0829], ["Ge", 0.5061, 0.9983, 0.0831], ["Ge", 0.7529, 0.2463, 0.086], ["Ge", 0.4995, 0.5026, 0.0826], ["Ge", 0.747, 0.7524, 0.0814], ["Ge", 0.3719, 0.121, 0.0434], ["Ge", 0.3699, 0.6186, 0.0357], ["Ge", 0.8527, 0.1021, 0.0422], ["Ge", 0.8638, 0.6164, 0.0381], ["Si", 0.1286, 0.3718, 0.0421], ["Si", 0.1216, 0.8692, 0.0436], ["Si", 0.6312, 0.3732, 0.0457], ["Si", 0.6363, 0.8886, 0.0364], ["Si", 0.2579, 0.9806, 0.0058], ["Si", 0.2692, 0.46, 0.9968], ["Si", 0.7688, 0.9477, 0.9796], ["Si", 0.7677, 0.457, 0.9999], ["Ge", 0.9771, 0.2518, 0.0071], ["Ge", 0.9824, 0.7586, 0.9985], ["Ge", 0.4928, 0.2632, 0.005], ["Ge", 0.4858, 0.7755, 0.9972], ["Hf", 0.7189, 0.6352, 0.838], ["O", 0.2237, 0.0362, 0.7293], ["O", 0.2803, 0.6442, 0.7632], ["O", 0.7985, 0.0716, 0.9554], ["O", 0.6149, 0.1488, 0.4313], ["O", 0.8299, 0.778, 0.8654], ["O", 0.3074, 0.5047, 0.4928], ["O", 0.8918, 0.1046, 0.6215], ["O", 0.0658, 0.7367, 0.759], ["O", 0.017, 0.0939, 0.6977], ["O", 0.4866, 0.7971, 0.7656], ["Hf", 0.9036, 0.1177, 0.9098], ["Hf", 0.3636, 0.19, 0.8015], ["O", 0.6039, 0.6783, 0.645], ["O", 0.6167, 0.5504, 0.8802], ["O", 0.0356, 0.3992, 0.5243], ["O", 0.1958, 0.5574, 0.5577], ["O", 0.9938, 0.7161, 0.9468], ["Hf", 0.7802, 0.4607, 0.7651], ["O", 0.9323, 0.4285, 0.4525], ["Ta", 0.4682, 0.1845, 0.9048], ["O", 0.2527, 0.2701, 0.753], ["O", 0.0357, 0.2995, 0.7238], ["O", 0.0713, 0.8475, 0.8341], ["O", 0.4896, 0.7851, 0.9418], ["O", 0.7697, 0.7763, 0.4786], ["O", 0.2681, 0.3224, 0.5632], ["Hf", 0.1497, 0.2901, 0.9183], ["O", 0.6764, 0.0613, 0.5552], ["O", 0.8291, 0.8619, 0.7806], ["Hf", 0.3697, 0.657, 0.522], ["O", 0.7063, 0.6455, 0.7685], ["O", 0.875, 0.767, 0.695], ["O", 0.5564, 0.2442, 0.7078], ["Ta", 0.878, 0.369, 0.5039], ["O", 0.6911, 0.0073, 0.8831], ["O", 0.5295, 0.9954, 0.4865], ["O", 0.8446, 0.5219, 0.8781], ["O", 0.2856, 0.8543, 0.7972], ["O", 0.381, 0.3711, 0.9918], ["O", 0.238, 0.9798, 0.8817], ["Hf", 0.1056, 0.0212, 0.85], ["O", 0.8433, 0.2721, 0.5532], ["O", 0.6214, 0.8112, 0.844], ["O", 0.5207, 0.6249, 0.8163], ["Ta", 0.6059, 0.1563, 0.7536], ["Hf", 0.6461, 0.3513, 0.6729], ["O", 0.2399, 0.735, 0.9232], ["Hf", 0.8849, 0.7189, 0.7526], ["O", 0.9952, 0.9592, 0.9046], ["O", 0.2203, 0.0153, 0.9602], ["O", 0.1309, 0.5302, 0.8033], ["Hf", 0.9878, 0.4901, 0.8422], ["O", 0.434, 0.6073, 0.5757], ["Hf", 0.6875, 0.6371, 0.4991], ["O", 0.1822, 0.1119, 0.803], ["O", 0.8357, 0.3377, 0.6834], ["Hf", 0.9875, 0.7853, 0.8922], ["O", 0.2175, 0.2836, 0.478], ["O", 0.6731, 0.601, 0.4348], ["Ta", 0.59, 0.8897, 0.9031], ["O", 0.5613, 0.3134, 0.8797], ["Hf", 0.673, 0.7831, 0.6048], ["O", 0.069, 0.637, 0.6717], ["Ta", 0.1227, 0.157, 0.7464], ["O", 0.9097, 0.9161, 0.4416], ["O", 0.1192, 0.0787, 0.578], ["Hf", 0.4923, 0.4409, 0.8363], ["O", 0.2163, 0.1548, 0.6438], ["O", 0.0685, 0.1819, 0.8798], ["O", 0.1065, 0.611, 0.4448], ["O", 0.8378, 0.8345, 0.6175], ["O", 0.5261, 0.4267, 0.6397], ["Hf", 0.871, 0.1859, 0.715], ["O", 0.919, 0.3678, 0.8057], ["Ta", 0.158, 0.7129, 0.8063], ["Hf", 0.8416, 0.2075, 0.8156], ["O", 0.1816, 0.4812, 0.7157], ["O", 0.5286, 0.2625, 0.7925], ["O", 0.0137, 0.2194, 0.9529], ["Ta", 0.2047, 0.4024, 0.5187], ["O", 0.2991, 0.822, 0.6983], ["O", 0.7772, 0.4923, 0.5156], ["Hf", 0.2629, 0.4511, 0.7705], ["O", 0.5458, 0.2244, 0.9561], ["O", 0.6772, 0.241, 0.6235], ["O", 0.2095, 0.4697, 0.9512], ["O", 0.7958, 0.2501, 0.4738], ["Hf", 0.3486, 0.9166, 0.7436], ["O", 0.4393, 0.8241, 0.5347], ["Hf", 0.319, 0.8909, 0.9256], ["O", 0.7046, 0.8608, 0.9457], ["Ta", 0.9646, 0.7722, 0.647], ["O", 0.4841, 0.0148, 0.9235], ["O", 0.1134, 0.4272, 0.8832], ["O", 0.3582, 0.8777, 0.9927], ["O", 0.3257, 0.3517, 0.8227], ["O", 0.7582, 0.2746, 0.761], ["O", 0.3829, 0.4982, 0.881], ["O", 0.6819, 0.4538, 0.8168], ["Hf", 0.2652, 0.1609, 0.5871], ["O", 0.2739, 0.7549, 0.4799], ["Hf", 0.2422, 0.6561, 0.701], ["O", 0.7272, 0.0849, 0.7188], ["O", 0.4003, 0.0722, 0.5625], ["O", 0.6463, 0.4774, 0.7213], ["O", 0.8812, 0.3713, 0.9923], ["Hf", 0.2374, 0.5755, 0.8966], ["O", 0.562, 0.9113, 0.598], ["O", 0.9076, 0.538, 0.7292], ["O", 0.511, 0.6014, 0.4864], ["O", 0.8846, 0.6029, 0.8063], ["O", 0.006, 0.6739, 0.5991], ["O", 0.8178, 0.2577, 0.8789], ["Hf", 0.7138, 0.4147, 0.8992], ["O", 0.7037, 0.0872, 0.8023], ["O", 0.4595, 0.0611, 0.7596], ["O", 0.2718, 0.6067, 0.6392], ["Ta", 0.1296, 0.5665, 0.6096], ["O", 0.3179, 0.2382, 0.9175], ["O", 0.4218, 0.6073, 0.6984], ["O", 0.0631, 0.4292, 0.6315], ["Hf", 0.4607, 0.5836, 0.6337], ["Hf", 0.0631, 0.0648, 0.6365], ["O", 0.0765, 0.8912, 0.6468], ["O", 0.6746, 0.7055, 0.5533], ["O", 0.0821, 0.6484, 0.8631], ["Hf", 0.5314, 0.6063, 0.7472], ["Ta", 0.7706, 0.1615, 0.5869], ["O", 0.4255, 0.1234, 0.8527], ["Ta", 0.5154, 0.9676, 0.5446], ["O", 0.0925, 0.111, 0.4428], ["O", 0.9588, 0.1413, 0.7721], ["Hf", 0.7681, 0.9344, 0.8295], ["O", 0.3009, 0.6789, 0.8427], ["O", 0.7074, 0.4685, 0.9556], ["O", 0.9019, 0.0554, 0.8451], ["Ta", 0.4344, 0.7712, 0.8227], ["Hf", 0.0158, 0.4475, 0.6921], ["O", 0.8936, 0.8904, 0.9936], ["O", 0.4412, 0.4724, 0.7723], ["O", 0.4313, 0.8576, 0.8724]]}, "structure_after_r2scan": {"lattice_angstrom": [[11.229, 0.0, 0.0], [0.0, 11.229, 0.0], [0.0, 0.0, 32.932]], "sites_fractional": [["Ge", 0.0124, 0.0067, 0.4162], ["Ge", 0.2073, 0.2229, 0.4264], ["Ge", 0.0259, 0.522, 0.4179], ["Ge", 0.2394, 0.7223, 0.4311], ["Ge", 0.5239, 0.0262, 0.4293], ["Ge", 0.7413, 0.2318, 0.4214], ["Ge", 0.5427, 0.5294, 0.4258], ["Ge", 0.8047, 0.808, 0.4309], ["Ge", 0.3677, 0.1204, 0.3877], ["Ge", 0.3821, 0.6248, 0.3857], ["Ge", 0.8772, 0.1254, 0.3777], ["Ge", 0.8747, 0.6415, 0.3857], ["Si", 0.1322, 0.3764, 0.3803], ["Si", 0.1414, 0.8698, 0.3841], ["Si", 0.6322, 0.3777, 0.3838], ["Si", 0.6393, 0.8857, 0.3884], ["Si", 0.2536, 0.9977, 0.3417], ["Si", 0.2584, 0.4997, 0.341], ["Si", 0.7485, 0.9997, 0.34], ["Si", 0.7532, 0.5061, 0.3425], ["Ge", 0.0037, 0.2569, 0.339], ["Ge", 0.0073, 0.7543, 0.3412], ["Ge", 0.4988, 0.2512, 0.3438], ["Ge", 0.5088, 0.7581, 0.344], ["Ge", 0.1264, 0.1236, 0.2984], ["Ge", 0.3736, 0.3764, 0.2984], ["Ge", 0.1264, 0.6236, 0.2984], ["Ge", 0.3736, 0.8764, 0.2984], ["Ge", 0.6264, 0.1236, 0.2984], ["Ge", 0.8736, 0.3764, 0.2984], ["Ge", 0.6264, 0.6236, 0.2984], ["Ge", 0.8736, 0.8764, 0.2984], ["Ge", 0.0014, 0.9986, 0.2548], ["Ge", 0.2486, 0.2514, 0.2548], ["Ge", 0.0014, 0.4986, 0.2548], ["Ge", 0.2486, 0.7514, 0.2548], ["Ge", 0.5014, 0.9986, 0.2548], ["Ge", 0.7486, 0.2514, 0.2548], ["Ge", 0.5014, 0.4986, 0.2548], ["Ge", 0.7486, 0.7514, 0.2548], ["Ge", 0.3736, 0.1236, 0.2122], ["Ge", 0.3736, 0.6236, 0.2122], ["Ge", 0.8736, 0.1236, 0.2122], ["Ge", 0.8736, 0.6236, 0.2122], ["Si", 0.1264, 0.3764, 0.2122], ["Si", 0.1264, 0.8764, 0.2122], ["Si", 0.6264, 0.3764, 0.2122], ["Si", 0.6264, 0.8764, 0.2122], ["Si", 0.2486, 0.9986, 0.1705], ["Si", 0.2486, 0.4986, 0.1705], ["Si", 0.7486, 0.9986, 0.1705], ["Si", 0.7486, 0.4986, 0.1705], ["Ge", 0.0014, 0.2514, 0.1705], ["Ge", 0.0014, 0.7514, 0.1705], ["Ge", 0.5014, 0.2514, 0.1705], ["Ge", 0.5014, 0.7514, 0.1705], ["Ge", 0.1264, 0.1236, 0.1279], ["Ge", 0.3736, 0.3764, 0.1279], ["Ge", 0.1264, 0.6236, 0.1279], ["Ge", 0.3736, 0.8764, 0.1279], ["Ge", 0.6264, 0.1236, 0.1279], ["Ge", 0.8736, 0.3764, 0.1279], ["Ge", 0.6264, 0.6236, 0.1279], ["Ge", 0.8736, 0.8764, 0.1279], ["Ge", 0.9934, 0.0032, 0.0848], ["Ge", 0.2469, 0.2513, 0.0852], ["Ge", 0.9972, 0.5016, 0.0827], ["Ge", 0.2468, 0.7475, 0.083], ["Ge", 0.5015, 0.0009, 0.0829], ["Ge", 0.7506, 0.248, 0.0861], ["Ge", 0.4949, 0.5034, 0.0829], ["Ge", 0.7435, 0.754, 0.0816], ["Ge", 0.365, 0.121, 0.042], ["Ge", 0.3593, 0.6146, 0.0353], ["Ge", 0.843, 0.0998, 0.0415], ["Ge", 0.8574, 0.6151, 0.0382], ["Si", 0.1216, 0.3691, 0.0419], ["Si", 0.1104, 0.8689, 0.0444], ["Si", 0.6227, 0.3703, 0.046], ["Si", 0.6261, 0.8863, 0.0361], ["Si", 0.2447, 0.9792, 0.007], ["Si", 0.2607, 0.4553, 0.9968], ["Si", 0.7505, 0.9452, 0.9797], ["Si", 0.7568, 0.4564, 0.0011], ["Ge", 0.9644, 0.2523, 0.009], ["Ge", 0.9698, 0.7594, 0.9985], ["Ge", 0.4855, 0.263, 0.0033], ["Ge", 0.4705, 0.773, 0.9986], ["Hf", 0.6883, 0.6312, 0.8393], ["O", 0.1905, 0.0291, 0.7306], ["O", 0.2445, 0.6385, 0.7635], ["O", 0.7765, 0.0688, 0.9544], ["O", 0.6141, 0.1525, 0.4364], ["O", 0.8009, 0.7761, 0.8666], ["O", 0.3026, 0.5126, 0.5074], ["O", 0.8571, 0.0961, 0.6148], ["O", 0.029, 0.7308, 0.76], ["O", 0.9869, 0.0975, 0.6952], ["O", 0.4533, 0.7913, 0.7655], ["Hf", 0.8854, 0.1207, 0.9115], ["Hf", 0.3334, 0.1833, 0.8014], ["O", 0.5415, 0.7174, 0.6394], ["O", 0.5856, 0.5437, 0.8812], ["O", 0.0519, 0.3184, 0.5212], ["O", 0.1381, 0.4929, 0.5627], ["O", 0.9755, 0.7121, 0.9466], ["Hf", 0.7458, 0.4559, 0.7659], ["O", 0.9666, 0.4282, 0.4559], ["Ta", 0.4461, 0.1761, 0.9046], ["O", 0.2204, 0.2643, 0.753], ["O", 0.0006, 0.2965, 0.728], ["O", 0.0418, 0.8441, 0.8348], ["O", 0.4691, 0.7791, 0.9428], ["O", 0.768, 0.7699, 0.4815], ["O", 0.2831, 0.2918, 0.5617], ["Hf", 0.13, 0.2889, 0.9193], ["O", 0.6412, 0.1135, 0.5404], ["O", 0.7953, 0.8582, 0.7814], ["Hf", 0.4101, 0.6535, 0.5176], ["O", 0.6731, 0.642, 0.7695], ["O", 0.8382, 0.7615, 0.6944], ["O", 0.528, 0.2408, 0.7064], ["Ta", 0.8972, 0.3561, 0.5025], ["O", 0.6494, 0.0093, 0.8813], ["O", 0.4928, 0.9986, 0.4814], ["O", 0.8112, 0.5162, 0.8788], ["O", 0.2528, 0.8495, 0.7965], ["O", 0.3762, 0.3728, 0.9894], ["O", 0.212, 0.97, 0.8823], ["Hf", 0.0803, 0.0165, 0.8516], ["O", 0.8267, 0.2816, 0.5543], ["O", 0.594, 0.8051, 0.8443], ["O", 0.487, 0.6209, 0.8171], ["Ta", 0.5744, 0.1517, 0.7525], ["Hf", 0.6168, 0.3518, 0.6719], ["O", 0.2181, 0.7287, 0.9244], ["Hf", 0.8481, 0.7163, 0.7522], ["O", 0.9705, 0.9585, 0.9048], ["O", 0.201, 0.0107, 0.9615], ["O", 0.0979, 0.5242, 0.8044], ["Hf", 0.9543, 0.4853, 0.8435], ["O", 0.3913, 0.629, 0.5768], ["Hf", 0.7059, 0.614, 0.4958], ["O", 0.1517, 0.1077, 0.8037], ["O", 0.8024, 0.3358, 0.686], ["Hf", 0.9587, 0.7841, 0.8928], ["O", 0.2506, 0.2912, 0.4728], ["O", 0.6844, 0.5966, 0.4323], ["Ta", 0.5646, 0.883, 0.9034], ["O", 0.5334, 0.3085, 0.8781], ["Hf", 0.6174, 0.7747, 0.5902], ["O", 0.0287, 0.6282, 0.6727], ["Ta", 0.0906, 0.1516, 0.7473], ["O", 0.9125, 0.9187, 0.4458], ["O", 0.0868, 0.0669, 0.5753], ["Hf", 0.4615, 0.4354, 0.8366], ["O", 0.1889, 0.1323, 0.6413], ["O", 0.0499, 0.1795, 0.8805], ["O", 0.1244, 0.6194, 0.4447], ["O", 0.7843, 0.7862, 0.6124], ["O", 0.5101, 0.4465, 0.6395], ["Hf", 0.8403, 0.181, 0.7162], ["O", 0.8865, 0.3626, 0.8068], ["Ta", 0.1237, 0.7078, 0.8067], ["Hf", 0.8088, 0.2025, 0.8168], ["O", 0.1479, 0.475, 0.717], ["O", 0.4963, 0.2575, 0.7914], ["O", 0.9973, 0.2172, 0.9536], ["Ta", 0.213, 0.38, 0.5207], ["O", 0.2567, 0.8156, 0.6987], ["O", 0.8245, 0.4992, 0.5155], ["Hf", 0.2294, 0.4452, 0.7715], ["O", 0.5353, 0.2253, 0.9531], ["O", 0.6531, 0.2508, 0.6214], ["O", 0.1951, 0.4643, 0.9516], ["O", 0.8029, 0.2554, 0.4706], ["Hf", 0.3166, 0.9092, 0.7428], ["O", 0.4965, 0.82, 0.5373], ["Hf", 0.2956, 0.8855, 0.9272], ["O", 0.684, 0.8617, 0.9443], ["Ta", 0.9165, 0.7562, 0.6436], ["O", 0.4557, 0.008, 0.9246], ["O", 0.0813, 0.4251, 0.8851], ["O", 0.3431, 0.8757, 0.9933], ["O", 0.2944, 0.3443, 0.8226], ["O", 0.7259, 0.2694, 0.7621], ["O", 0.3501, 0.4939, 0.8799], ["O", 0.6474, 0.4511, 0.8168], ["Hf", 0.24, 0.1342, 0.5852], ["O", 0.3151, 0.749, 0.4773], ["Hf", 0.2024, 0.6495, 0.7013], ["O", 0.6977, 0.0791, 0.7192], ["O", 0.3738, 0.0385, 0.5636], ["O", 0.6134, 0.4747, 0.7219], ["O", 0.8696, 0.3709, 0.9919], ["Hf", 0.2067, 0.5721, 0.8973], ["O", 0.6026, 0.9504, 0.5887], ["O", 0.8709, 0.5362, 0.7308], ["O", 0.5265, 0.5586, 0.482], ["O", 0.8514, 0.5982, 0.8073], ["O", 0.976, 0.6562, 0.5983], ["O", 0.7915, 0.2559, 0.8802], ["Hf", 0.6823, 0.4096, 0.9016], ["O", 0.6728, 0.0826, 0.8021], ["O", 0.4291, 0.0551, 0.7586], ["O", 0.2339, 0.5916, 0.6406], ["Ta", 0.0903, 0.5439, 0.612], ["O", 0.298, 0.2317, 0.9188], ["O", 0.3881, 0.6081, 0.6988], ["O", 0.0193, 0.4117, 0.6364], ["Hf", 0.422, 0.5932, 0.6341], ["Hf", 0.0251, 0.058, 0.6329], ["O", 0.0183, 0.8843, 0.6413], ["O", 0.6367, 0.646, 0.549], ["O", 0.0496, 0.6451, 0.8635], ["Hf", 0.4975, 0.6026, 0.7475], ["Ta", 0.74, 0.1718, 0.5824], ["O", 0.397, 0.1189, 0.8524], ["Ta", 0.5142, 0.9894, 0.5394], ["O", 0.0974, 0.1175, 0.4436], ["O", 0.9264, 0.1324, 0.7726], ["Hf", 0.7377, 0.9323, 0.8302], ["O", 0.2676, 0.6759, 0.8428], ["O", 0.6908, 0.4688, 0.9573], ["O", 0.8715, 0.0532, 0.8465], ["Ta", 0.401, 0.7664, 0.8232], ["Hf", 0.9795, 0.4423, 0.6953], ["O", 0.8773, 0.8865, 0.9905], ["O", 0.4071, 0.4689, 0.7722], ["O", 0.4043, 0.8487, 0.8733]]}, "definitions": "The barrier for holes is the channel's valence edge less the insulator's, and that for electrons is the insulator's conduction edge less the channel's. By our own rule, the glass's valence edge passes over one filled level for every 20 anions, which in oxides usually puts it 0.2 to 0.7 eV under the highest, and with nitrogen can put it further. Its conduction edge passes over up to as many empty levels that are spread over fewer than ten atoms.", "run_times": ["r²SCAN and HSE06 on the channel's crystal in our DFT code (8 atoms): 227 s on 16 vCPUs (AMD EPYC).", "melt, quench and vibrations of the glass with PET-MAD, 6 runs (104 atoms): 1,465 to 3,469 s each on 4 vCPUs (AMD EPYC, Intel Xeon).", "r²SCAN relaxation of the glass in our DFT code, 6 runs (104 atoms): 164 to 480 s each on 16 vCPUs (AMD EPYC).", "levels of the glass in our DFT code, once with HSE06 and twice with dielectric-dependent PBE0, 6 runs (104 atoms): 425 to 805 s each on 16 vCPUs (AMD EPYC, Intel Xeon).", "melt and quench of the insulator on the channel with PET-MAD, 10 runs (230 atoms): 568 to 1,726 s each on 16 vCPUs (AMD EPYC, Intel Xeon).", "r²SCAN relaxation of the stack in our DFT code, 10 runs (230 atoms): 247 to 760 s each on 16 vCPUs (Intel Xeon)."]}